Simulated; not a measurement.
{"formula": "Sc6BS5", "space_group": "C2/m", "property": "relaxed structure and formation energy", "method": {"name": "r²SCAN", "program": "dft", "known_error": "On compounds other than oxides and halides in our tests, it missed measured formation enthalpies by 0.06 eV per atom and volumes by 1.6% on average. Its competing phases and elements may have used any of our builds. Put on one zero, their energies agreed within 0.13 meV per atom in nine of ten, but about one magnetic run in fifty ended in another state."}, "notes": ["A learned potential took the relaxation's first steps, and DFT finished it. No distortion of lower symmetry was looked for, except any that an order of spins or orbitals brings, so the crystal may be unstable against one.", "The hull is built from a list of measured and predicted phases of these elements, in the same method. Most of those were relaxed by a learned potential and then loosely by DFT, which in a few left the potential's cell as it was.", "In our tests the cohesive energies of 22 transition metals missed by 0.4 eV per atom on average, and a compound carries its elements' errors in proportion.", "The states at the Fermi level are averaged over about 0.1 eV.", "A label such as Sc1 counts that element's sites, in the structure's order.", "Our list of phases has no other structure of this formula, so none was compared."], "values": {"formation_energy_eV_per_atom": -1.933, "energy_above_hull_meV_per_atom": 0, "cohesive_energy_eV_per_atom": 5.69, "band_gap_eV": 0.0, "states_at_fermi_level_per_eV_per_atom": 0.38, "unenhanced_sommerfeld_coefficient_mJ_per_K2_per_mol_of_atoms": 0.9, "density_g_per_cm3": 3.51, "volume_Å3_per_atom": 17.38, "magnetic_order": "none", "dimensions_of_bonding": 3, "is_polar": false, "nearest_neighbours_Å": {"Sc–B": 2.39, "Sc–S": 2.59}, "neighbours": {"Sc1": "1 B at 2.39 Å, 5 S (2 at 2.60, 2 at 2.63 and 1 at 2.79 Å) and 12 Sc at 3.37 to 3.82 Å [ScBS₅ octahedron, angles 85 to 95°]", "Sc2": "1 B at 2.39 Å, 5 S at 2.59 to 2.75 Å and 4 Sc (2 at 3.37, 1 at 3.39 and 1 at 3.40 Å) [ScBS₅ octahedron, angles 85 to 95°]", "B": "6 Sc at 2.39 Å", "S1": "6 Sc (4 at 2.59 and 2 at 2.79 Å)", "S2": "6 Sc (4 at 2.60 and 2 at 2.61 Å)", "S3": "6 Sc (2 at 2.60, 2 at 2.63 and 2 at 2.75 Å)"}, "lowest_mixture_of_other_formulas": [{"formula": "Sc5BS4", "space_group": "I4/m", "share_of_atoms": 0.833, "formation_energy_eV_per_atom": -1.869, "structure_is_from": "Alexandria"}, {"formula": "ScS", "space_group": "P6_3/mmc", "share_of_atoms": 0.167, "formation_energy_eV_per_atom": -2.123, "structure_is_by_analogy": true}], "energy_above_that_mixture_meV_per_atom": -22}, "structure": {"cell": {"a": 6.346, "b": 10.977, "c": 6.351, "beta": 109.42}, "sites": [["Sc", "4i", 0.2287, 0, 0.7671], ["Sc", "8j", 0.2307, 0.1537, 0.2321], ["B", "2a", 0, 0, 0], ["S", "2d", 0, 0.5, 0.5], ["S", "4g", 0, 0.334, 0], ["S", "4h", 0, 0.1717, 0.5]], "relaxed_in": "r²SCAN", "before_relaxation": {"source": "a guess, made by putting other elements into another crystal's structure, and relaxing or resizing it with learned potentials", "space_group": "C2/m", "cell": {"a": 6.367, "b": 11.012, "c": 6.356, "beta": 109.46}, "sites": [["Sc", "4i", 0.2281, 0, 0.7671], ["Sc", "8j", 0.2297, 0.153, 0.2309], ["B", "2a", 0, 0, 0], ["S", "2d", 0, 0.5, 0.5], ["S", "4g", 0, 0.3339, 0], ["S", "4h", 0, 0.1723, 0.5]]}}, "notes_on_the_results": {"notes": ["Through its 5 S, each Sc shares edges with 8 Sc, and corners with 9 Sc (Sc–S–Sc 80 to 180°). That count leaves out B.", "The formation energy is relative to hcp Sc (ferromagnetic in r²SCAN, unlike the real metal; the moments lower that metal by about 40 meV per Sc atom), α-rhombohedral B and orthorhombic S₈.", "The relaxed crystal is itself among the listed phases, one built by analogy with a form of Sc₆CS₅.", "No lower state came from starting with parallel spins."]}, "run_times": {"relaxation_and_ground_state": ["The learned potential PET-MAD, first guess at the structure, which DFT may not use (12 atoms): 12 s on 4 vCPUs (AMD EPYC).", "r²SCAN single point, 2 runs (12 atoms): 12 s (180 k-points, light settings) and 15 s (36 k-points, spin-polarised) on 4 vCPUs (AMD EPYC).", "r²SCAN single point, 3 runs (12 atoms): from 9 s (180 k-points, spin-polarised, light settings) to 14 s (8×8×8 k-mesh) on 16 vCPUs (AMD EPYC), summing to 32 s.", "r²SCAN relaxation (12 atoms, 192 k-points, 5 steps): 13 s on 16 vCPUs (AMD EPYC).", "r²SCAN single point with band energies (12 atoms, 6×6×6 k-mesh, bands at 306 k-points): 19 s on 16 vCPUs (AMD EPYC).", "Together these used 20 vCPU-minutes."]}}